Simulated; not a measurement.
{"formula": "Ba3ScSb2O9", "space_group": "P-3m1", "property": "relaxed structure and formation energy", "method": {"name": "r²SCAN", "program": "dft", "known_error": "On oxides and halides in our tests, it missed measured formation enthalpies by 0.07 eV per atom and volumes by 1% on average. Its competing phases and elements may have used any of our builds. Put on one zero, their energies agreed within 0.13 meV per atom in nine of ten, but about one magnetic run in fifty ended in another state."}, "notes": ["A learned potential took the relaxation's first steps, and DFT finished it. No distortion of lower symmetry was looked for, except any that an order of spins or orbitals brings, so the crystal may be unstable against one.", "The values with spin–orbit coupling rest on a further run, with no atom moved. All the others leave it out.", "The hull is built from a list of measured and predicted phases of these elements, in the same method. Most of those were relaxed by a learned potential and then loosely by DFT, which in a few left the potential's cell as it was.", "In our tests the cohesive energies of 22 transition metals missed by 0.4 eV per atom on average, and a compound carries its elements' errors in proportion.", "The states at the Fermi level are averaged over about 0.1 eV.", "A label such as Ba1 counts that element's sites, in the structure's order.", "The formation energy is relative to bcc Ba, hcp Sc (ferromagnetic in r²SCAN, unlike the real metal; the moments lower that metal by about 40 meV per Sc atom), rhombohedral Sb and O₂ molecules.", "Our list of phases has no other structure of this formula, so none was compared."], "caution": "Some of these results are doubtful; see the notes after them.", "structure": {"cell": {"a": 5.879, "c": 7.192}, "sites": [["Ba", "1a", 0, 0, 0], ["Ba", "2d", "1/3", "2/3", 0.3335], ["Sc", "1b", 0, 0, 0.5], ["Sb", "2d", "1/3", "2/3", 0.8271], ["O", "3e", 0.5, 0, 0], ["O", "6i", 0.1701, 0.8299, 0.669]], "relaxed_in": "r²SCAN", "before_relaxation": {"source": "a calculated one from the Alexandria database", "space_group": "P-3m1", "cell": {"a": 5.941, "c": 7.273}, "sites": [["Ba", "1a", 0, 0, 0], ["Ba", "2d", "1/3", "2/3", 0.3332], ["Sc", "1b", 0, 0, 0.5], ["Sb", "2d", "1/3", "2/3", 0.8268], ["O", "3e", 0.5, 0, 0], ["O", "6i", 0.1696, 0.8304, 0.6688]]}}, "values": {"formation_energy_eV_per_atom": -2.666, "energy_above_hull_meV_per_atom": 60, "cohesive_energy_eV_per_atom": 5.39, "band_gap_eV": 0.0, "states_at_fermi_level_per_eV_per_atom": 0.11, "unenhanced_sommerfeld_coefficient_mJ_per_K2_per_mol_of_atoms": 0.26, "density_g_per_cm3": 6.51, "volume_Å3_per_atom": 14.35, "magnetic_order": "none", "formation_energy_with_spin_orbit_eV_per_atom": -2.66, "band_gap_with_spin_orbit_eV": 0.0, "states_at_fermi_level_with_spin_orbit_per_eV_per_atom": 0.11, "dimensions_of_bonding": 3, "is_polar": false, "nearest_neighbours_Å": {"Sb–O": 2.01, "Sc–O": 2.12, "Ba–O": 2.93}, "neighbours": {"Ba1": "12 O at 2.94 Å [BaO₁₂ cuboctahedron]", "Ba2": "12 O (3 at 2.93 and 9 at 2.94 Å) [BaO₁₂ cuboctahedron]", "Sc": "6 O at 2.12 Å [ScO₆ octahedron]", "Sb": "6 O (3 at 2.01 and 3 at 2.10 Å) [SbO₆ octahedron]", "O1": "2 Sb at 2.10 Å (180° apart) and 4 Ba at 2.94 Å", "O2": "1 Sb at 2.01 Å, 1 Sc at 2.12 Å (Sb–O–Sc 179°) and 4 Ba (1 at 2.93 and 3 at 2.94 Å)"}, "shortest_distances_of_other_pairs_Å": {"Ba–Sb": 3.55, "Ba–Sc": 3.6}, "lowest_mixture_of_other_formulas": [{"formula": "Ba2ScSbO6", "space_group": "Fm-3m", "share_of_atoms": 0.667, "formation_energy_eV_per_atom": -2.955, "structure_is_from": "Alexandria"}, {"formula": "Ba2Sb2O5", "space_group": "Pnma", "share_of_atoms": 0.15, "formation_energy_eV_per_atom": -2.276, "structure_is_from": "the Materials Project"}, {"formula": "BaSb2O6", "space_group": "P-31m", "share_of_atoms": 0.1, "formation_energy_eV_per_atom": -2.075, "structure_is_from": "the Materials Project"}, {"formula": "Ba4Sb2O9", "space_group": "P6_3/m", "share_of_atoms": 0.083, "formation_energy_eV_per_atom": -2.485, "structure_is_by_analogy": true}], "energy_above_that_mixture_meV_per_atom": 60}, "notes_on_the_results": {"notes": ["Through its 12 O, Ba1 shares faces with 6 Ba, 2 Sc and 6 Sb, and corners with 12 Ba. Through its 12 O, Ba2 shares faces with 6 Ba, 3 Sc and 5 Sb, and corners with 12 Ba. Through its 6 O, Sc shares faces with 8 Ba, and corners with 6 Sb. Through its 6 O, Sb shares faces with 8 Ba, and corners with 3 Sc and 3 Sb (Sb–O–Sb 180°).", "No lower state came from starting with parallel spins.", "Its Fermi level lies about 1.7 eV above a gap of about 1.4 eV, with 1 electron between them for every 15 atoms.", "By the formula's charges, its Sb has a partly filled s shell, so in the real crystal those ions may split into two valences and open a gap. In our tests BaBiO₃, SrBiO₃ and BiO₂ were metals with one Bi site, but had gaps in lower forms with two."]}, "run_times": {"relaxation_and_ground_state": ["The learned potential PET-MAD, first guess at the structure, which DFT may not use (15 atoms): 10 s on 4 vCPUs (AMD EPYC).", "r²SCAN single point, 4 runs (15 atoms): from 9 s (100 k-points, light settings) to 15 s (100 k-points, spin-polarised, light settings) on 4 vCPUs (AMD EPYC), summing to 44 s.", "r²SCAN single point (15 atoms, 525 k-points): 8 s on 16 vCPUs (AMD EPYC).", "r²SCAN relaxation (15 atoms, 243 k-points, 5 steps): 10 s on 16 vCPUs (AMD EPYC).", "r²SCAN single point with band energies (15 atoms, 288 k-points, bands at 117 k-points): 12 s on 16 vCPUs (AMD EPYC).", "r²SCAN single point with density of states (15 atoms, 100 k-points, 800-point k-mesh for the density of states): 9 s on 16 vCPUs (AMD EPYC).", "r²SCAN+SOC single point with density of states (15 atoms, 100 k-points, 800-point k-mesh for the density of states): 22 s on 16 vCPUs (AMD EPYC).", "Together these used 20 vCPU-minutes."]}}